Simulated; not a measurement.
{"property": "XPS core-level shifts at a defect", "host": "4H-SiC", "formula": "SiC", "space_group": "P6_3mc", "defect": "F on a site of C next to Ge on a site of Si", "symbol": "F_C–Ge_Si(-1)", "charge": -1, "series": ["Core-level shifts of F in 4H-SiC", "Core-level shifts of Ge in 4H-SiC", "Core-level shifts of the host's atoms around a guest on a site of C next to Ge on a site of Si in 4H-SiC"], "method": "Every value is calculated by DFT, and not measured, in the plane-wave PAW program VASP 6.6.1. The cell has 160 sites, on a lattice from r²SCAN in our DFT code, with one mean-value k-point, a cutoff of 410 eV, a finer grid for the density than usual and the PAW files C, F, Ge_d_GW and Si_GW. The start is the lowest state of this charge in an earlier search of many sites, shapes and spins, in r²SCAN and HSE06. Its relaxation is in the meta-GGA r²SCAN, as a closed shell. That state's bonds, charges and core levels are used to choose at most three atoms, within 5.5 Å of the defect. On that structure, r²SCAN, the screened hybrid HSE06 and the GGA PBEsol give each one's binding energy as the difference of two total energies (ΔSCF), without and with a whole core hole. Its electron leaves the cell, the valence electrons relax, and the atoms and the other core electrons are held. The hole has no spin, and there is no spin–orbit coupling. Such an energy holds a constant of the PAW file, so only its shift is given, from a reference in the same supercell. Our own code aligns each cell with the perfect one by its far atoms' core levels, and takes out the potential of a charged defect's images, as Kumagai and Oba's point charges (Phys. Rev. B 89, 195205) in the crystal's calculated static permittivity. Bader charges are from critic2, with the smooth valence density summed in the whole density's basins, so they can differ from all-electron ones. The warm-ups start from neutral atoms' density, which in a charged cell draws a harmless warning from VASP's mixer (BRMIX).", "definitions": "A positive shift is to a higher binding energy. It's that between two peaks of one sample, with one Fermi level, in the limit of few defects. A defect that moves the Fermi level also moves all the peaks together, which isn't counted. A charged defect's own potential is counted, with no screening by free carriers or by a nearby defect of the other sign. The initial-state part is from the Kohn–Sham core level in the ground state, and the screening part is the rest, which is negative where the electrons screen the hole better than at the reference. The final state is the one that an SCF with a closed shell reached, and there are no satellites, widths or intensities. Few atoms lie beside a dilute defect, so a shift doesn't show that its peak could be seen. A small v is a vacancy.", "lab_check": "This method missed its lab check, whose mark was a mean miss of 25%. On 36 shifts of a host's atom with one or two known bonds changed, r²SCAN's mean miss was 0.63 eV, or 56% of the measured shifts' mean size (59% in HSE06 and 52% in PBEsol). Of the 34 that were measured at 0.3 eV or more, it gave 33 the right sign and 1 almost no shift, but it gave the smaller shift of Si–H in silicon the wrong sign. All are lines of O, C, Si, Ge or As, so no metal's line was checked, and none was measured at a lone defect in a bulk crystal. They are of the same bond at a surface, at an interface or in a film, where its strain, screening and charge differ. Our shift was too large in 13 of the 14 where our defect was charged (mostly O–H), and too small in 15 of the 22 where it was neutral. On 6 shifts between two forms of a guest, mostly in heavily doped or implanted samples, r²SCAN's mean miss was 2.55 eV (89%), with every sign right. Most of that miss is from two shifts in SiO₂ between forms of opposite charge, which it made about 2.5 times too large.", "known_error": "In our tests in r²SCAN, a cell about twice as large moved 35 shifts at 16 charged defects by a mean 0.02 eV (1.5% of their mean size) and at most 0.08, and 12 shifts at 6 neutral ones by a mean 0.04 eV (6%) and at most 0.15, at a deep defect in silicon. A cutoff of 600 eV with harder PAW files for the light elements moved 20 shifts by a mean 0.01 eV (0.7%). Like atoms' core levels in the perfect cells differ by up to 0.04 eV, and mostly by under 0.01, so a shift of under 0.1 eV means little. Searching 61 defects again, with three times the random moves, found a lower state at 7 of their 183 stable charges (4%).", "notes": ["In our tests on a few gas molecules, the frozen core of this PAW file for Si made Si 2p shifts about 10% larger than all-electron ΔSCF's in PySCF with bonds to F or Cl, and about 20% with bonds to O."], "lines": [{"line": "F 1s", "atom": "F1", "which": "the defect's own F", "neighbours_in_r²SCAN": "1 Si at 1.64 Å", "Bader_charge_in_r²SCAN_e": -0.94, "against": "the line of F_C(+1) in the same crystal", "shift_eV": {"r²SCAN": -1.85, "HSE06": -1.85, "PBEsol": -1.75}, "agreement_between_methods": "The three methods agree on the sign. They span 0.10 eV, or 6% of their mean size.", "parts_in_r²SCAN_eV": {"initial_state": -1.9, "screening": 0.05}, "alignment_and_images_included_in_r²SCAN_eV": -0.65, "reference_sites_in_r²SCAN": [{"neighbours": "2 Si at 1.79 to 1.80 Å", "Bader_charge_e": -0.99}]}, {"line": "Ge 2p", "atom": "Ge2", "which": "the defect's own Ge", "neighbours_in_r²SCAN": "3 C at 1.95 to 2.06 Å and 1 F at 2.48 Å", "Bader_charge_in_r²SCAN_e": 1.03, "against": "the line of Ge_Si(0) in the same crystal", "shift_eV": {"r²SCAN": -0.92, "HSE06": -0.89, "PBEsol": -0.86}, "agreement_between_methods": "The three methods agree on the sign. They span 0.06 eV, or 7% of their mean size.", "parts_in_r²SCAN_eV": {"initial_state": -0.62, "screening": -0.3}, "alignment_and_images_included_in_r²SCAN_eV": -0.3, "reference_sites_in_r²SCAN": [{"neighbours": "4 C at 1.96 Å", "Bader_charge_e": 1.49}]}, {"line": "Si 2p", "atom": "Si8", "which": "the Si whose bonds the defect changes most, or one of several such, which is on or near a site of its own, 2.5 Å from the nearest part of the defect", "neighbours_in_r²SCAN": "3 C at 1.85 Å and 3 Si at 2.50 to 2.52 Å", "Bader_charge_in_r²SCAN_e": 1.95, "against": "the line of Si on the same kind of site in the perfect crystal", "shift_eV": {"r²SCAN": -1.51, "HSE06": -1.58, "PBEsol": -1.34}, "shift_from_the_mean_line_of_all_its_sites_eV": {"r²SCAN": -1.49, "HSE06": -1.56, "PBEsol": -1.32}, "agreement_between_methods": "The three methods agree on the sign. They span 0.24 eV, or 16% of their mean size.", "parts_in_r²SCAN_eV": {"initial_state": -1.05, "screening": -0.46}, "alignment_and_images_included_in_r²SCAN_eV": -0.3, "reference_sites_in_r²SCAN": [{"share": 0.5, "neighbours": "4 C at 1.88 to 1.89 Å", "Bader_charge_e": 2.77, "shift_from_the_mean_eV": -0.02}, {"is_this_atom's": true, "share": 0.5, "neighbours": "4 C at 1.89 to 1.90 Å", "Bader_charge_e": 2.76, "shift_from_the_mean_eV": 0.02}]}], "structure_in_r²SCAN": {"shape": "One F lies 0.78 Å from a 4-fold site of C, with 1 Si at 1.64 Å. One Ge lies on a 4-fold site of Si, with 3 C at 1.95 to 2.06 Å and 1 F at 2.48 Å. Those two atoms are 2.48 Å apart. Of the host's other atoms, these have drawn together: Si–Si from 3.08 to 2.50 Å, Si–Si from 3.08 to 2.51 Å and Si–Si from 3.08 to 2.52 Å. The site of C that holds F is of kind 1 of 2, which has 4 Si at 1.88 to 1.90 Å in the perfect crystal. The site of Si that holds Ge is of kind 1 of 2, which has 4 C at 1.88 to 1.89 Å in the perfect crystal.", "largest_force_eV_per_Å": 0.04, "triplet_above_the_closed_shell_at_this_structure_and_k_point_eV": 1.0, "nearest_and_most_shifted_atoms": {"columns": "atom, x, y and z (Å from the defect's middle), Bader charge (e), and initial-state shift (eV; C 1s, F 1s, Ge 2p and Si 2p) from its own site in the perfect crystal, or for one of the defect's own atoms from its reference", "rows": ["F1 0.767 0.863 -0.455 -0.94 -1.90", "Ge2 -0.767 -0.863 0.455 +1.03 -0.62", "Si3 0.597 2.225 0.438 +2.88 +0.42", "C4 -0.977 -2.675 -0.244 -2.49 -0.37", "C5 -0.973 -0.764 2.413 -2.50 -0.29", "C6 -2.436 0.149 -0.216 -2.43 +0.05", "Si7 1.994 -0.874 0.477 +2.24 +0.12", "Si8 0.561 0.158 -2.808 +1.95 -1.05", "C9 2.157 2.933 -0.209 -2.79 -0.34", "C10 0.571 2.012 -2.769 -2.82 -0.46", "C11 -0.981 2.874 -0.216 -2.79 -0.19", "C12 3.530 0.137 -0.191 -2.71 +0.09", "Si13 2.103 2.845 -2.115 +2.77 -0.28", "C14 0.570 1.932 2.272 -2.78 +0.12", "Si15 0.566 -3.484 0.404 +2.79 -0.38", "Si16 0.561 -1.650 2.982 +2.78 -0.32", "Si17 -0.978 -2.552 -2.118 +2.78 -0.41", "Si18 -2.490 0.136 -2.100 +2.78 -0.41", "Si19 0.567 1.875 -4.652 +2.74 -0.43", "C20 -1.004 1.055 -5.301 -2.79 -0.44", "C21 0.566 -1.671 -5.304 -2.79 -0.45"]}, "references": {"F_C(+1)": "One F lies 0.86 Å from a 4-fold site of C, with 2 Si at 1.79 to 1.80 Å. The site of C that holds F is of kind 2 of 2, which has 4 Si at 1.89 Å in the perfect crystal.", "Ge_Si(0)": "One Ge lies on a 4-fold site of Si, with 4 C at 1.96 Å. The site of Si that holds Ge is of kind 2 of 2, which has 4 C at 1.89 to 1.90 Å in the perfect crystal."}, "primitive_cell_Å": ["3.0779 0.0000 0.0000", "-1.5390 2.6655 0.0000", "0.0000 0.0000 10.0772"], "supercell_matrix": [[0, 4, 0], [2, -1, -1], [-5, -2, 0]], "nearest_image_Å": 12.3}, "run_times": ["r²SCAN relaxation in VASP, with core levels and a triplet's single point, 3 runs (160 atoms): 444 to 691 s each on 16 vCPUs (AMD EPYC, Intel Xeon).", "r²SCAN relaxation of the perfect cell in VASP, with core levels (160 atoms): 178 s on 16 vCPUs (AMD EPYC).", "r²SCAN single point in VASP, and its Bader charges in critic2, 4 runs (160 atoms): 302 to 500 s each on 16 vCPUs (AMD EPYC, Intel Xeon).", "r²SCAN single points without a core hole and with each, in VASP, from a semilocal warm-up, 5 runs (160 atoms): 229 to 827 s each on 16 vCPUs (AMD EPYC, Intel Xeon).", "HSE06 single point without a core hole, in VASP, from a semilocal warm-up, 4 runs (160 atoms): 427 to 716 s each on 16 vCPUs (AMD EPYC).", "HSE06 single point with a core hole, in VASP, from a semilocal warm-up, 9 runs (160 atoms): 405 to 944 s each on 16 vCPUs (AMD EPYC, Intel Xeon).", "PBEsol single points without a core hole and with each, in VASP, from a semilocal warm-up, 5 runs (160 atoms): 99 to 298 s each on 16 vCPUs (AMD EPYC, Intel Xeon).", "PBEsol single point without a core hole, in VASP, from a semilocal warm-up (160 atoms): 79 s on 16 vCPUs (AMD EPYC)."]}